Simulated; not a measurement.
{"formula": "MnAu3Zn4", "space_group": "C2/m", "property": "orbital make-up of the electronic states", "method": {"name": "r²SCAN, with Löwdin's projections of the states", "program": "our DFT code", "known_error": "In our tests on 61 crystals, our DFT code and VASP agreed within 0.05 eV on a centre and 1 point on a share nine times in ten, but another choice of orbitals often changes a share by 10 to 60% of itself, and typically moves a centre by 0.1 eV, or by 0.3 for an early metal's d and 0.7 for a metal's p."}, "notes": ["Our DFT code projects the states on free atoms' orbitals, made orthogonal by Löwdin's method, and our own script averages over energy, so counts and shares are approximate.", "A shell's centre is the mean energy of the middle 80% of its filled states, over all its element's atoms, and its marks are the means around their 10% and 90% points. Its count includes its share of the bonds, so a formally empty shell has one too.", "In our tests against measurement (in arXiv:1505.05245 and arXiv:2007.11150), r²SCAN put the d states of Zn and Cd 1.6 to 3.2 eV too high.", "Energies are from the Fermi level, and states are counted down to −12 eV, or −17 for Zn 3d. A shell may have gaps between its marks, so its centre is a mean and needn't be a level. Weight in a distant band can pull a mark far out, and the centre too.", "Densities of states are of both spins, and are converged to about 5%, except beside narrow peaks and in dips. Those at the Fermi level are averaged over about 0.1 eV, so beside a steep edge they take in its tail.", "These states are calculated without spin–orbit coupling, which would split Au 5d.", "The remaining notes are on the crystal's structure and ground state.", "r²SCAN can give a metal moments that are too large, or that the real one lacks, and can choose the wrong order."], "caution": "Some of these results are doubtful; see the notes after them.", "values": {"filled_shells": {"Mn 3d": {"electrons_per_atom": 5.6, "centre_eV": -3.41, "lower_mark_eV": -5.2, "upper_mark_eV": -1.6}, "Au 5d": {"electrons_per_atom": 9.8, "centre_eV": -5.12, "lower_mark_eV": -7.1, "upper_mark_eV": -3.3}, "Zn 3d": {"electrons_per_atom": 10.0, "centre_eV": -7.75, "lower_mark_eV": -8.2, "upper_mark_eV": -6.9}}, "states_at_the_fermi_level_per_eV_per_atom": 0.27, "mean_states_per_eV_per_atom_in_ranges_from_the_fermi_level": {"−1.5 to 0 eV": 0.31, "−0.3 to 0 eV": 0.29, "0 to 0.3 eV": 0.3, "0 to 1.5 eV": 0.39}, "shares_at_the_fermi_level_percent": {"Mn 3d": 20, "Au 5d": 9, "Zn 3d": 1, "the rest": 70}, "states_at_the_fermi_level_per_eV_per_atom_of_its_element": {"Mn 3d": 0.44, "Au 5d": 0.067, "Zn 3d": 0.005}}, "structure": {"cell": {"a": 18.041, "b": 2.945, "c": 4.881, "beta": 105.67}, "sites": [["Mn", "2a", 0, 0, 0], ["Au", "2d", 0, 0.5, 0.5], ["Au", "4i", 0.2549, 0, 0.2539], ["Zn", "4i", 0.1237, 0, 0.4518], ["Zn", "4i", 0.3751, 0, 0.0265]], "relaxed_in": "r²SCAN", "starting_structure": "a calculated one from the Alexandria database"}, "ground_state": {"method": "r²SCAN", "program": "our DFT code", "energy_above_hull_meV_per_atom": 76, "magnetic_order": "antiferromagnetic"}, "notes_on_the_results": {"notes": ["Within 1.5 eV of the Fermi level the density of states, per eV and atom and averaged over about 0.1 eV, is highest (0.53) at +1.35 eV. Within 1.5 eV of the Fermi level it is lowest (0.27) at the Fermi level.", "The rest of the states lies in shells that aren't named, such as most elements' outer s, or in no orbital, as between the atoms. At the Fermi level it is so large that the named shells are a poor description. Most metals' empty p shells aren't projected on, so their neighbours' counts and shares take in part of that weight."]}, "run_times": {"this_property": ["Our DFT code, r²SCAN single point with density of states (16 atoms, 192 k-points, 1,344-point k-mesh for the density of states, spin-polarised): 6.6 min on 16 vCPUs (Intel Xeon)."]}}